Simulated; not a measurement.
{"formula": "NaMoO2", "space_group": "P2/c", "property": "Bader charges", "method": {"name": "r²SCAN+U (U = 2.7 eV on Mo), with Bader's analysis of the density", "program": "our DFT code", "known_error": "In our tests on over 100 crystals, our DFT code's and VASP's mean charges of an element differed by 0.01 e in the median, and by about 0.3 e at most, in perchlorates, where our DFT code's match a calculation with all the electrons."}, "notes": ["A Bader charge is not an oxidation state: in a salt it's usually smaller, and in an alloy it also counts how the atoms share the space.", "Our own script averages the atoms' charges, and gives any maximum of the density on a bond between two like atoms of a non-metal or metalloid to those atoms.", "The remaining notes are on the crystal's structure and ground state.", "The gap in r²SCAN+U may be too narrow, but a U on Mo or W can also open a gap in a crystal that is really a metal.", "r²SCAN+U can choose the wrong magnetic order, or give one to a crystal that really has none."], "caution": "The crystal's structure or ground state is in some doubt; see the notes after the results.", "structure": {"cell": {"a": 5.692, "b": 3.14, "c": 5.53, "beta": 108.55}, "sites": [["Na", "2e", 0, 0.2461, 0.25], ["Mo", "2f", 0.5, 0.7653, 0.25], ["O", "4g", 0.2873, 0.2643, 0.0104]], "relaxed_in": "r²SCAN+U (U = 2.7 eV on Mo)", "starting_structure": "a calculated one from the Open Quantum Materials Database"}, "values": {"mean_charges_e": {"Na": 0.87, "Mo": 1.86, "O": -1.37}, "mean_basin_volumes_Å3": {"Na": 7.7, "Mo": 12.5, "O": 13.3}}, "ground_state": {"method": "r²SCAN+U", "program": "our DFT code", "energy_above_hull_meV_per_atom": 0, "magnetic_order": "antiferromagnetic"}, "notes_on_the_results": {"notes": ["The remaining notes are on the crystal's structure and ground state.", "The crystal's relaxation began in space group P-1 with 16 atoms in the primitive cell, and ended within 0.03 Å of the higher symmetry of space group P2/c.", "The lowest calculated mixture of competing phases rests on the fitted energy of Mo, with which that metal's compounds are usually off by 0.1 eV for each of its atoms, and seldom by over 0.3. Alloys and other metal-rich compounds of Mo are left out in r²SCAN+U, and one of them might lower the mixture.", "A U works against bonds between atoms of Mo or W, and favours moments in their place. In this crystal, atoms of Mo or W have moments, and their polyhedra share edges or faces. Not all such neighbours really bond. But if these do, their moments, their couplings and the gap may be false, and a form with shorter bonds may be more stable. An oxide may also seem much more stable than it is: of 36 with such moments, the U lowered the energy above the hull in 28, and by over 100 meV per atom in 11."]}, "run_times": {"this_property": ["Our DFT code, r²SCAN+U single point with Bader charges (32 atoms, 144 k-points, spin-polarised): 4.7 min on 16 vCPUs (Intel Xeon)."]}}